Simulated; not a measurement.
{"formula": "Ca2AgAu", "space_group": "Amm2", "property": "Mössbauer parameters", "of": {"nucleus": "197Au"}, "method": {"name": "r²SCAN", "program": "dft", "known_error": "Those of linear gold(I) were 11 to 38% too small, and those of square-planar gold(III) up to 1.9 mm/s off, most of all where the measured one is near zero."}, "notes": ["Spin–orbit coupling is left out, which can move the gradients at and beside Au. In our tests it moved some heavy elements' by next to nothing, and Bi's in Bi₂Se₃ by over half.", "The line was fitted to shifts from −1.47 to +2.45 mm/s, so one outside that range may be further off."], "values": {"sites": {"Au": {"isomer_shift_mm_per_s": null, "quadrupole_splitting_mm_per_s": 1.48, "Vzz_1e21_V_per_m2": 13.5, "asymmetry": 0.49, "Vzz_axis": "along b"}}}, "structure": {"cell": {"a": 4.605, "b": 4.038, "c": 11.141}, "sites": [["Ca", "2a", 0, 0, 0], ["Ca", "2b", 0.5, 0, 0.2813], ["Ag", "2a", 0, 0, 0.7159], ["Au", "2b", 0.5, 0, 0.563]], "relaxed_in": "r²SCAN", "starting_structure": "a calculated one from the Open Quantum Materials Database"}, "ground_state": {"method": "r²SCAN", "program": "dft", "energy_above_hull_meV_per_atom": 0, "magnetic_order": "none"}, "notes_on_the_results": {"notes": ["The parameters are for atoms at rest. Velocities are for the γ ray of 77.3 keV. The splitting has the sign of eQVzz, for the ground level's tabulated quadrupole moment Q of +547 mb (Stone, IAEA, INDC(NDS)-0833, 2021).", "At Au the isomer shift comes out as +6.42 mm/s.", "By Löwdin's projections in the DFT code, Au's d orbitals hold 9.72 electrons, and dxy + dx²−y² − (dxz + dyz)/2 − dz² is −0.01, with z along the axis of Vzz. These counts move charge from anions to cations, so they compare only between sites with like neighbours, and to about 0.03 electron. A positive imbalance makes Vzz more positive, but uneven p orbitals, which aren't counted, often outweigh it.", "The isomer shift is against a source in Pt, from the density at the nucleus by a straight line that is fitted to the measured shifts of 12 sites. It misses those by nearly a fifth of their range, so the shift isn't given as a value."]}, "run_times": {"this_property": ["r²SCAN single point with electric field gradients (4 atoms, 9,600 k-points): 4.2 min on 4 vCPUs (Intel Xeon).", "r²SCAN single point with electric field gradients on a coarser k-mesh as a check (4 atoms, 3,900 k-points): 2.1 min on 4 vCPUs (Intel Xeon).", "r²SCAN single point (4 atoms, 2,112 k-points): 52 s on 4 vCPUs (AMD EPYC).", "Together these used 28 vCPU-minutes."]}}